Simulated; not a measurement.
{"formula": "Ag2AuGaF6", "space_group": "C2/m", "property": "infrared spectrum", "method": {"name": "r²SCAN, from the harmonic vibrations at Γ and the Born charges", "program": "dft", "known_error": "In our tests of r²SCAN on 200 measured infrared and Raman lines of 41 crystals, half of the frequencies were within 1.6% and nine in ten within 7%, soft ones worst, but no intensity was compared with a measurement."}, "notes": ["By symmetry, the optical modes are 6Ag + 6Bg, seen in Raman spectra alone; and 6Au + 9Bu, seen in infrared spectra alone.", "Only a few kinds of bond are examined in naming a mode's motion, so it may also stretch others.", "The lines are at their harmonic, transverse frequencies. Stability away from Γ wasn't calculated. Intensities are areas, averaged over directions and for a mole of the formula as it's written. A relative one has the largest as 100, and is null where symmetry forbids the line. Brackets give the direction of the field that is absorbed. Only the main shares of the kinetic energy are given.", "The values leave out spin–orbit coupling.", "The remaining notes are on the crystal's structure and ground state.", "r²SCAN puts Cu's and Ag's filled d levels too high, so such a compound's gap is typically 1 to 2 eV too narrow, and can close."], "caution": "Some of these results are doubtful; see the notes after them.", "structure": {"cell": {"a": 6.992, "b": 8.442, "c": 5.07, "beta": 110.9}, "sites": [["Ag", "4g", 0, 0.1729, 0], ["Au", "2c", 0, 0, 0.5], ["Ga", "2d", 0, 0.5, 0.5], ["F", "4i", 0.3069, 0, 0.6992], ["F", "8j", 0.1534, 0.3425, 0.7432]], "relaxed_in": "r²SCAN", "starting_structure": "a calculated one from the Alexandria database"}, "values": {"infrared_active_lines": 15, "strongest_line_cm-1": 492, "its_intensity_km_per_mol": 571, "total_intensity_km_per_mol": 2016, "highest_polar_longitudinal_frequency_cm-1": 566, "lines": [{"frequency_cm-1": 54, "symmetry": "Bg", "relative_intensity": null, "raman_active": true, "kinetic_energy": "Ag 77%, F 23%"}, {"frequency_cm-1": 71, "symmetry": "Au (∥ b)", "relative_intensity": 4, "raman_active": false, "kinetic_energy": "Ag 56%, Au 36%"}, {"frequency_cm-1": 75, "symmetry": "Bg", "relative_intensity": null, "raman_active": true, "kinetic_energy": "F 92%"}, {"frequency_cm-1": 76, "symmetry": "Bu (⊥ b)", "relative_intensity": 0, "raman_active": false, "kinetic_energy": "Au 42%, Ag 35%, F 16%"}, {"frequency_cm-1": 97, "symmetry": "Ag", "relative_intensity": null, "raman_active": true, "kinetic_energy": "Ag 96%"}, {"frequency_cm-1": 102, "symmetry": "Au (∥ b)", "relative_intensity": 9, "raman_active": false, "kinetic_energy": "F 48%, Au 28%, Ga 21%"}, {"frequency_cm-1": 111, "symmetry": "Bu (⊥ b)", "relative_intensity": 0, "raman_active": false, "kinetic_energy": "Au 64%, Ag 22%"}, {"frequency_cm-1": 117, "symmetry": "Bg", "relative_intensity": null, "raman_active": true, "kinetic_energy": "Ag 70%, F 30%"}, {"frequency_cm-1": 117, "symmetry": "Bu (⊥ b)", "relative_intensity": 15, "raman_active": false, "kinetic_energy": "Ag 45%, F 37%"}, {"frequency_cm-1": 170, "symmetry": "Bg", "relative_intensity": null, "raman_active": true, "kinetic_energy": "F 59%, Ag 41%"}, {"frequency_cm-1": 176, "symmetry": "Ag", "relative_intensity": null, "raman_active": true, "kinetic_energy": "F 96%"}, {"frequency_cm-1": 189, "symmetry": "Au (∥ b)", "relative_intensity": 0, "raman_active": false, "kinetic_energy": "F 93%"}, {"frequency_cm-1": 203, "symmetry": "Bu (⊥ b)", "relative_intensity": 7, "raman_active": false, "kinetic_energy": "Ga 45%, F 41%"}, {"frequency_cm-1": 224, "symmetry": "Bu (⊥ b)", "relative_intensity": 14, "raman_active": false, "kinetic_energy": "Ga 45%, F 43%"}, {"frequency_cm-1": 226, "symmetry": "Au (∥ b)", "relative_intensity": 0, "raman_active": false, "kinetic_energy": "F 83%"}, {"frequency_cm-1": 262, "symmetry": "Bg", "relative_intensity": null, "raman_active": true, "kinetic_energy": "F 96%"}, {"frequency_cm-1": 282, "symmetry": "Ag", "relative_intensity": null, "raman_active": true, "kinetic_energy": "F 100%"}, {"frequency_cm-1": 287, "symmetry": "Au (∥ b)", "relative_intensity": 45, "raman_active": false, "kinetic_energy": "F 75%, Ga 25%"}, {"frequency_cm-1": 288, "symmetry": "Bu (⊥ b)", "relative_intensity": 86, "raman_active": false, "kinetic_energy": "F 75%, Ga 19%"}, {"frequency_cm-1": 307, "symmetry": "Ag", "relative_intensity": null, "raman_active": true, "kinetic_energy": "F 100%"}, {"frequency_cm-1": 379, "symmetry": "Bu (⊥ b)", "relative_intensity": 17, "raman_active": false, "kinetic_energy": "F 77%, Ga 18%", "motion": "stretches Ga–F"}, {"frequency_cm-1": 411, "symmetry": "Bg", "relative_intensity": null, "raman_active": true, "kinetic_energy": "F 100%", "motion": "stretches Ga–F"}, {"frequency_cm-1": 425, "symmetry": "Ag", "relative_intensity": null, "raman_active": true, "kinetic_energy": "F 100%"}, {"frequency_cm-1": 491, "symmetry": "Au (∥ b)", "relative_intensity": 38, "raman_active": false, "kinetic_energy": "F 75%, Ga 25%", "motion": "stretches Ga–F"}, {"frequency_cm-1": 492, "symmetry": "Bu (⊥ b)", "relative_intensity": 100, "raman_active": false, "kinetic_energy": "F 78%, Ga 18%", "motion": "stretches Ga–F"}, {"frequency_cm-1": 510, "symmetry": "Bu (⊥ b)", "relative_intensity": 17, "raman_active": false, "kinetic_energy": "F 86%", "motion": "stretches Ga–F"}, {"frequency_cm-1": 557, "symmetry": "Ag", "relative_intensity": null, "raman_active": true, "kinetic_energy": "F 100%", "motion": "stretches Ga–F"}]}, "ground_state": {"method": "r²SCAN", "program": "dft", "energy_above_hull_meV_per_atom": 42, "magnetic_order": "none"}, "notes_on_the_results": {"notes": ["The second strongest line, at 288 cm⁻¹, is 86% as strong as the strongest, so a small error could make them change places.", "The Born charges, as means over directions and each element's atoms, are 1.39 for Ag, 0.99 for Au, 3.23 for Ga and −1.17 for F. A line's dipole needn't follow from the mean Born charges, since their principal values run from 1.19 to 1.70 for Ag, from 0.13 to 2.14 for Au and from −1.89 to −0.58 for F."]}, "run_times": {"this_property": ["r²SCAN DFPT Γ-point phonons, permittivity and Born charges with their ground state (10 atoms, 96 k-points, further k-points of its own for the field's response): 46 s on 16 vCPUs (AMD EPYC)."]}}